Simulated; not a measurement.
{"formula": "Ba8P5At", "space_group": "I-4", "property": "electric field gradients and quadrupole couplings", "method": {"name": "r²SCAN+rVV10", "program": "dft", "known_error": "In our tests on 74 crystals, 83 quadrupole couplings of various elements lay typically 10% from the measured ones, and within 25% four times in five, though small ones can be far off."}, "notes": ["The gradients are for atoms at rest. Vzz is the tensor's principal value of largest size. A coupling is the size of eQVzz/h, for the isotope's tabulated quadrupole moment Q (Stone, IAEA, INDC(NDS)-0833, 2021). A site's number counts its element's sites in the structure's order.", "Spin–orbit coupling is left out, which can move the gradients at and beside At. In our tests it moved some heavy elements' by next to nothing, and Bi's in Bi₂Se₃ by over half.", "We haven't compared a gradient at At with measurement, so the known error doesn't cover it.", "The remaining notes are on the crystal's structure and ground state.", "Nearly all the compounds of At from which the hull is built are copies of like elements' compounds, so a missing competing phase is likelier than usual.", "Spin–orbit coupling, left out unless a result names it, is strong in At. In our r²SCAN tests it raised four astatides' formation energies by 0.2 eV per At atom, lowered KAtF₄'s by as much, and narrowed the astatides' gaps by up to 0.9 eV.", "The gap in r²SCAN+rVV10 is typically 20 to 30% too narrow, by our tests."], "caution": "Some of these results are doubtful; see the notes after them.", "structure": {"cell": {"a": 9.927, "c": 9.82}, "sites": [["Ba", "8g", 0.0635, 0.3056, 0.9314], ["Ba", "8g", 0.0836, 0.1598, 0.3129], ["P", "2a", 0, 0, 0], ["P", "8g", 0.1346, 0.2437, 0.6238], ["At", "2c", 0, 0.5, 0.25]], "relaxed_in": "r²SCAN+rVV10", "starting_structure": "a guess, made by putting other elements into another crystal's structure, with its cell estimated from like compounds, by learned potentials and a fit to DFT's volumes"}, "values": {"sites": {"Ba1": {"Vzz_1e21_V_per_m2": 4.26, "asymmetry": 0.4, "Vzz_axis": "at 20° to its shortest bond (to P)", "isotope": "137Ba", "quadrupole_coupling_size_MHz": 24.3, "highest_NQR_line_MHz": 12.5}, "Ba2": {"Vzz_1e21_V_per_m2": 9.41, "asymmetry": 1.0, "isotope": "137Ba", "quadrupole_coupling_size_MHz": 53.7, "highest_NQR_line_MHz": 31.0}, "P1": {"Vzz_1e21_V_per_m2": 2.61, "asymmetry": 0.0}, "P2": {"Vzz_1e21_V_per_m2": 2.23, "asymmetry": 0.75}, "At": {"Vzz_1e21_V_per_m2": 8.01, "asymmetry": 0.0}}}, "ground_state": {"method": "r²SCAN+rVV10", "program": "dft", "energy_above_hull_meV_per_atom": 0, "magnetic_order": "none"}, "notes_on_the_results": {"notes": ["Where the asymmetry is near 1, Vzz's sign and axis say little."]}, "run_times": {"this_property": ["r²SCAN+rVV10 single point with electric field gradients (14 atoms, 96 k-points): 27 s on 16 vCPUs (Intel Xeon)."]}}